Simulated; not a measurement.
{"formula": "CsMnRuCl6", "space_group": "P312", "property": "refractive index and optical absorption", "method": {"name": "r²SCAN+U+rVV10 by independent particles, moved to HSE06's gap, without excitons, local fields, phonons or spin–orbit coupling", "program": "dft", "known_error": "We have no test on magnets, and in our tests on 54 other crystals with direct gaps over 1.2 eV, it missed the refractive index measured below the gap by 3% on average."}, "notes": ["HSE06 can hold up moments and open a false gap in a compound that is really a metal, as many with one d electron or a mixed valence are.", "The onsets share the error of HSE06's gap. In our tests on 44 magnetic insulators of 3d metals, HSE06 missed the measured gap, mostly an edge of absorption, by 0.7 eV on average, and was usually too wide.", "Coordinates of k are in the reciprocal axes of the conventional cell.", "The remaining notes are on the crystal's structure and ground state.", "r²SCAN+U+rVV10 can choose the wrong magnetic order, or give one to a crystal that really has none."], "caution": "Some of these results are doubtful; see the notes after them.", "structure": {"cell": {"a": 6.33, "c": 7.801}, "sites": [["Cs", "1a", 0, 0, 0], ["Mn", "1d", "1/3", "2/3", 0.5], ["Ru", "1f", "2/3", "1/3", 0.5], ["Cl", "6l", 0.3739, 0.0189, 0.6777]], "relaxed_in": "r²SCAN+U+rVV10 (U = 1.7 eV on Mn)", "starting_structure": "a calculated one from the Alexandria database"}, "values": {"refractive_index_at_long_wavelengths": 1.79, "electronic_permittivity": 3.21, "refractive_index_at_589_nm": 2.01, "refractive_index_at_589_nm_by_polarisation": {"across c": 2.11, "along c": 1.8}, "birefringence_at_long_wavelengths": 0.05, "birefringence_at_589_nm": 0.426, "abbe_number": null, "onset_of_direct_absorption_at_1_per_μm_eV": 2.04, "onset_above_band_gap_eV": 0.03, "onset_of_direct_absorption_at_10_per_μm_eV": 2.18, "direct_absorption_at_589_nm_per_μm": 1.5, "efficiency_of_an_ideal_solar_cell_0.5_μm_thick_by_direct_absorption_percent": 11.3}, "ground_state": {"method": "r²SCAN+U+rVV10", "program": "dft", "energy_above_hull_meV_per_atom": 54, "magnetic_order": "ferrimagnetic", "kind_of_order_is_decided_in_this_method": false}, "notes_on_the_results": {"notes": ["Every transition is moved up by 1.46 eV, which makes the least direct gap 2.04 eV, as in HSE06. The band gap in HSE06 is 2.00 eV, and without phonons nothing is absorbed between the two.", "The transition across r²SCAN+U+rVV10's least direct gap, at a point near k = (0.26, 0.18, 0.02), is forbidden or nearly so: its Kane energy 2|p|²/m is under 0.01 eV. No transition at that point up to 3.0 eV higher has a mean Kane energy of 1 eV.", "Some polarisation reaches 1 per μm at 2.04 eV, but from 2.49 to 3.02 eV none does, and only at 3.08 eV do they all. By axis, it is first reached at 2.04 eV across c and 2.05 eV along c. In between, the strongest absorption falls back to 0.00 per μm, at 2.67 eV.", "Up to 9 eV, the mean ε₂, smoothed by 0.1 eV, has 8 peaks, of which the lowest in energy and the most prominent are 0.73 at 2.2 eV, 3.6 at 6.2 eV, 3.0 at 7.4 eV and 2.5 at 8.3 eV.", "Light of 589 nm lies above the direct gap, so the index there is the real part of a complex one, which we haven't tested and which can change fast with the wavelength. The mean index doesn't rise from 656 nm to 486, where it is 1.88 and 1.79, so it has no Abbe number.", "Sunlight (AM1.5G) offers 14.5 mA/cm² above the band gap of 2.00 eV, of which a film 500 nm thick on a mirror, with no reflection at its front, absorbs 7.3. With only the radiative loss of a perfect absorber with that gap, a film's efficiency would be 11.3%. That is as uncertain as the absorption near the edge.", "The shift exceeds the gap that it corrects, so the strength of the absorption near the edge is uncertain. Where that absorption is strong, the index is uncertain too, even at long wavelengths. In a magnet one shift for all transitions is crude, and those within an ion's own shell, which colour many such crystals, are missing. Its magnetic order, with its orbitals, has less symmetry than the given structure, and so adds to any difference between polarisations. Domains, or warmth, would average that part out.", "The order of its spins splits polarisations that the given structure makes alike, so the spread of the onsets is unsure, and the birefringence may owe something to that order.", "A weaker band lies below the main absorption, and the onset at 1 per μm may be either's.", "The remaining notes are on the crystal's structure and ground state.", "The magnetic order is undecided, since the lowest states are too close to rank with confidence.", "A distortion to a lower symmetry strains the crystal by up to 0.3% and shifts atoms by up to 0.03 Å, which is averaged out in the structure that is given.", "The crystal has moments on Ru, which has no U, and in our tests on such compounds the gap in r²SCAN+U+rVV10 was typically a third of HSE06's.", "The ground state leaves out spin–orbit coupling, which is strong on Ru, and can change or remove the moments, and with them the order and any gap."]}, "run_times": {"this_property": ["HSE06 single point with band energies (9 atoms, 24 k-points, bands at 3 k-points, spin-polarised): 46 s on 16 vCPUs (Intel Xeon).", "r²SCAN+U+rVV10 single point with independent-particle optics (9 atoms, 144 k-points, 36-point k-mesh for the optics, 101 bands, k·p interpolation between the k-points, spin-polarised): 69 s on 16 vCPUs (Intel Xeon).", "r²SCAN+U+rVV10 single point with independent-particle optics (9 atoms, 144 k-points, 1 k-point for the optics, 25 empty bands, spin-polarised): 78 s on 16 vCPUs (Intel Xeon).", "Together these used 51 vCPU-minutes."]}}